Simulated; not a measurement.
{"formula": "HfSiO4", "space_group": "I4_1/amd", "property": "point defect", "of": {"defect": "interstitial F"}, "method": {"name": "DD-RSH-CAM supercell at one k-point, with the atoms relaxed from where r²SCAN left them after a search in PBEsol, and corrected for its size, with r²SCAN's changes of energy in a larger supercell of 252 atoms", "program": "VASP 6.6.1, with our DFT code for the band gap and the permittivities, and pydefect 0.10.1 for the correction", "known_error": "This sort of defect wasn't checked systematically, but donors' levels deeper than 0.1 eV were 0.4 eV from measured ones on average, and anion vacancies' 0.2 eV; those tests had no larger supercell and no relaxation in the hybrid. This method failed a later check on impurities of many sorts, though it would have passed without the cases in Ge. It missed 6 of 24 measured levels, and we allowed at most a fifth. With each missed one put at a band edge, it was off by 19% of the gap on average, and a guess of mid-gap by 28%. That leaves out 82 more, which it hadn't settled or hadn't been run for. Of the 17 in hosts other than Ge it missed 3, and was off by 14%, against that guess's 25%."}, "notes": ["The remaining notes are on the crystal's structure and ground state.", "The gap in r²SCAN is typically 20 to 30% too narrow, by our tests."], "caution": "Some of these results are doubtful; see the notes after them.", "structure": {"origin_choice": 2, "cell": {"a": 6.582, "c": 5.971}, "sites": [["Hf", "4a", 0, 0.75, 0.125], ["Si", "4b", 0, 0.25, 0.375], ["O", "16h", 0, 0.0654, 0.1949]], "relaxed_in": "r²SCAN", "starting_structure": "a measured one from the Crystallography Open Database"}, "values": {"host_band_gap_eV": 8.92, "stable_charges": [3, 2, 1, -1], "transition_levels": [{"charges": "+3/+2", "above_valence_band_eV": 0.42, "below_conduction_band_eV": 8.5}, {"charges": "+2/+1", "above_valence_band_eV": 1.86, "below_conduction_band_eV": 7.06}, {"charges": "+1/-1", "above_valence_band_eV": 3.43, "below_conduction_band_eV": 5.48}]}, "ground_state": {"method": "r²SCAN", "program": "our DFT code", "energy_above_hull_meV_per_atom": 0, "magnetic_order": "none"}, "notes_on_the_results": {"notes": ["Charges from +3 to −1 were calculated, in a supercell of 96 atoms whose images lie 11.1 Å apart. There, at one mean-value k-point, away from Γ, VASP relaxed 25 defect structures with PBEsol, and then, with r²SCAN, the best at each charge that the defect held. A relaxation stops, often at its first step in the second functional, once it is predicted to gain under 4 meV more in the first or 8 meV in the second, and that gain is counted. One that runs out of steps may have up to 50 meV left. The size correction (after Kumagai and Oba) uses a static permittivity of 11.6.", "VASP then relaxed the perfect cell and six of the defect's structures in DD-RSH-CAM, on the same lattice. The perfect cell's atoms moved by up to 0.01 Å, which gained 0.12 eV, and the defect's structures were given the same moves beforehand. The valence-band top is the perfect cell's highest level, moved by r²SCAN's step from its k-point to the true top. The gap of 8.92 eV is DD-RSH-CAM's by our DFT code on r²SCAN's structure, less the 0.03 eV by which relaxing narrowed it at the cell's k-point. These values leave out spin–orbit coupling, which hardly changes the ground state's gap. DD-RSH-CAM's share of exact exchange falls from 100% at short range to 27% at long range, which is the inverse of the crystal's electronic permittivity, and is half way between at 0.3 Å. Where a band edge is made of d levels whose shell isn't full, DD-RSH-CAM's gap can be far too wide: by 1 to 3 eV in the monoxides from MnO to NiO (Liu et al., 2020, J. Phys.: Condens. Matter 32, 015502). In our tests it is 0.7 eV too wide in TiO₂, whose shell is empty, and in LiCoO₂, whose cobalt has no moment, it is 6.5 eV where HSE06 gives 4.2.", "With r²SCAN, VASP also relaxed the states that are stable or nearly so in a larger supercell, of 252 atoms whose images lie 14.5 Å apart, and corrected them likewise. That changed their energies by −0.02 eV at +1, −0.03 eV at 0 and 0.00 eV at −1. DD-RSH-CAM wasn't run in that cell, and its energies at those charges are given the same changes.", "As the Fermi level rises through the gap, the defect's charge goes from +3 to +2, then +1, then −1. (+3/+2) lies 0.42 eV above the valence-band top and 8.50 eV below the conduction-band bottom. (+2/+1) lies 1.86 eV above the valence-band top and 7.06 eV below the conduction-band bottom. (+1/−1) lies 3.43 eV above the valence-band top and 5.48 eV below the conduction-band bottom. It takes more than one electron at once (negative U), and there the charge 0 lies 0.48 eV higher.", "Counting from the valence-band top, the study from r²SCAN's energies, in HSE06's gap of 7.2 eV, has (+1/0) unsettled at 1.79 eV; (0/−1) at 2.35 eV. That puts (0/−1) 4.89 eV below HSE06's conduction-band bottom. That study's energy at a charge of 0 isn't plain r²SCAN's, whose self-interaction tends to spread a carrier. The trapped hole's energy is taken from its orbital, as calculated in the same structure without that carrier.", "At a charge of −1, it has 2 Si at 1.81 Å and 4 O at 2.18 Å. At a charge of +1, it has 1 Si at 1.61 Å and 1 Hf at 2.33 Å, and one O atom has moved 1.8 Å away from it. At a charge of +2, with one unpaired electron and 89% of the atoms' spin on two O, it has 1 Si at 1.62 Å and 1 Hf at 2.35 Å, and one O atom has moved 1.9 Å away from it. At a charge of +3, it has 1 Si at 1.64 Å and 1 Hf at 2.42 Å, and one O atom has moved 2.1 Å away from it.", "The defect's own relaxation in DD-RSH-CAM gained 1.40 eV at +3, 0.17 eV at +2, 0.10 eV at +1, 0.08 eV at 0 and 0.04 eV at −1. With self-interaction taken out, the study in r²SCAN traps a hole 2.35 eV from the valence-band top, at a charge of 0. Methods can differ by half an eV or more on such a carrier, even on one structure.", "The following capture's numbers are only for information, and aren't settled, since one of its two states isn't counted as stable. At a charge of 0 the defect can capture an electron from the conduction-band bottom, which frees 5.97 eV. The atoms then move, by 4.5 amu^½ Å in mass-weighted distance, and give 2.28 eV to phonons, so the emission peaks at 3.69 eV. Of that relaxation, 0.39 eV is the correction for the cell's size, mostly for the ions' polarisation beyond it. The motion and its forces are only those within the cell. By the forces that set off that motion, the phonons' mean energy is 70 meV, and so the Huang–Rhys factor is 32. That makes the band 0.94 eV wide at half its height in the cold, and 1.01 eV at 300 K. The two states' parabolas cross 1.5 eV up, which is the classical barrier to capture without light. Any error in DD-RSH-CAM's gap passes into these energies. This capture is at the level (0/−1), 2.95 eV above the valence-band top and 5.97 eV below the conduction-band bottom. That isn't among the levels above, since the state at a charge of 0 misses being stable by 0.48 eV where it comes nearest. In that state, with one unpaired electron and 73% of the atoms' spin on one O, it has 1 Si at 1.76 Å, 1 O at 1.91 Å and 1 Hf at 2.53 Å, and one O atom has moved 0.8 Å away from it.", "Each charge's spin was chosen at a k-point that splits degenerate levels, and in PBEsol unless another came close there, so a higher one may be the true one. Only its likeliest places were calculated, so a lower one may have been missed. At a charge of +3 it has pushed one O so far that it may have taken that atom's site, and left that atom as the interstitial. The two may then cost less apart. Only the nearest neighbours are listed, so longer bonds may be left out.", "The functionals r²SCAN, HSE06 and DD-RSH-CAM agree that this defect can turn positive (a donor level) or negative (an acceptor level), but not on its charges: in r²SCAN it is stable at a charge of +1, 0 and −1; in HSE06 at +2, +1 and −1; in DD-RSH-CAM at +3, +2, +1 and −1. A level counts here however deep it is, and needn't dope the crystal. In r²SCAN a state at a disputed charge isn't counted, so that difference may not be real. Further charges may be stable in r²SCAN. Of the levels that can be compared, (+2/+1) differs most: HSE06 and DD-RSH-CAM put it 10% and 21% of the way up their gaps, and differ by 11% of the gap. Levels that aren't settled in r²SCAN are left out of this comparison, and the functionals may differ more on those. These results aren't independent: each hybrid starts from r²SCAN's structures and spins and tries no other charge, and r²SCAN takes HSE06's band edges.", "Across a series of dopants between the atoms in this crystal, r²SCAN, HSE06 and DD-RSH-CAM agree on the trend of the levels that all three give as values. Among 6 dopants, 15 pairs of those levels have the same charges and lie at least 5% of the gap apart in some functional, and all three put 15 of these pairs in the same order. That leaves out any level that one of them doesn't settle, on which they may agree less. On whether a dopant can turn positive, negative, both or neither anywhere in the gap, they agree for 5 of the 5 whose stable charges all three give."]}, "run_times": {"this_property": ["Our DFT code, r²SCAN DFPT permittivity and Born charges with their ground state (12 atoms, 4×4×4 k-mesh, further k-points of its own for the field's response): 7 s on 4 vCPUs (AMD EPYC 9R45).", "Our DFT code, RPA@r²SCAN dielectric matrix at one q-point with its ground state (12 atoms, 4 k-points, 1,161 empty bands, 150 eV screening cutoff): 13 s on 16 vCPUs (AMD EPYC).", "Our DFT code, DD-RSH-CAM single point (12 atoms, 45 k-points): 21 s on 16 vCPUs (AMD EPYC).", "Our DFT code, DD-RSH-CAM's screened stand-in single point with band energies (12 atoms, 45 k-points, bands at 6 k-points): 49 s on 16 vCPUs (AMD EPYC).", "Our DFT code, r²SCAN single point (12 atoms, 4×4×4 k-mesh): 4 s on 4 vCPUs (AMD EPYC 9R45).", "Our DFT code, HSE06 single point with band energies (12 atoms, 45 k-points, bands at 6 k-points): 41 s on 16 vCPUs (AMD EPYC).", "Our DFT code, r²SCAN single point with band energies (12 atoms, 192 k-points, bands at 4 k-points): 10 s on 4 vCPUs (AMD EPYC).", "Our DFT code, r²SCAN DFPT Γ-point phonons, permittivity and Born charges with their ground state (12 atoms, 4×4×4 k-mesh, further k-points of its own for the field's response): 31 s on 4 vCPUs (AMD EPYC 9R45).", "pydefect, finite-size charge corrections, 42 runs: 2 to 4 s each on 4 vCPUs, summing to 97 s.", "Its runs, timed or not, include those on the perfect crystal, and the semilocal search for the defect's structures."]}}